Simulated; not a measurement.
{"formula": "NaTbO2", "space_group": "I4_1/amd", "property": "refractive index and optical absorption", "method": {"name": "r²SCAN by independent particles, moved to HSE06's gap, without excitons, local fields, phonons or spin–orbit coupling", "program": "our DFT code"}, "notes": ["The 4f electrons of Tb are held in the core, so every transition from or to them is missing, and the real crystal can absorb light below these onsets.", "The remaining notes are on the crystal's structure and ground state.", "Tb is calculated as trivalent, with its 4f electrons held in the core, so their moment and levels are left out. Its PAW file is pslibrary's, regenerated with an added f projector that was set by agreement with VASP.", "Tb's filled 4f level can really lie above the anions' bands, and narrow the gap greatly.", "The gap in r²SCAN is usually too narrow, unless a real 4f level lies inside it."], "caution": "The crystal's structure or ground state is in some doubt; see the notes after the results.", "values": {"refractive_index_at_long_wavelengths": 1.83, "electronic_permittivity": 3.36, "refractive_index_at_589_nm": 1.86, "refractive_index_at_589_nm_by_polarisation": {"across c": 1.85, "along c": 1.89}, "birefringence_at_long_wavelengths": 0.032, "birefringence_at_589_nm": 0.033, "abbe_number": 40, "onset_of_direct_absorption_at_1_per_μm_eV": 5.71, "onset_above_band_gap_eV": 0.08, "onset_of_direct_absorption_at_10_per_μm_eV": 6.28, "direct_absorption_at_589_nm_per_μm": 0, "efficiency_of_an_ideal_solar_cell_0.5_μm_thick_by_direct_absorption_percent": 0.0}, "structure": {"origin_choice": 2, "cell": {"a": 4.612, "c": 10.349}, "sites": [["Na", "4a", 0, 0.75, 0.125], ["Tb", "4b", 0, 0.25, 0.375], ["O", "8e", 0, 0.25, 0.1529]], "relaxed_in": "r²SCAN", "starting_structure": "a calculated one from the Materials Project"}, "ground_state": {"method": "r²SCAN", "program": "our DFT code", "energy_above_hull_meV_per_atom": 0, "magnetic_order_without_4f_moments": "none"}, "notes_on_the_results": {"notes": ["Every transition is moved up by 0.90 eV, which makes the least direct gap 5.64 eV, as in HSE06. That is also its band gap, to within 0.02 eV.", "The transition across r²SCAN's least direct gap, at Γ, is allowed: its Kane energy 2|p|²/m is 3.12 eV, as a mean over polarisations (4.7 across c and 0.00 along c). That is summed over the 2 transitions within about 0.03 eV of the lowest. Another strong transition lies only 0.15 eV higher, and isn't counted.", "Some polarisation reaches 1 per μm at 5.67 eV, and at 5.79 eV all of them do, a spread of 0.11 eV. By axis, it is first reached at 5.67 eV across c and 5.79 eV along c.", "Up to 13 eV, the mean ε₂, smoothed, has peaks of 4.8 at 8.4 eV, 4.1 at 9.2 eV and 3.2 at 12.0 eV.", "The onsets share the error of HSE06's gap. In our tests on crystals other than halides to which it gave 4 to 6 eV, HSE06 missed 14 measured band gaps by 0.4 eV on average, nearly always too narrow, and 28 edges of absorption by as much, either way.", "The remaining notes are on the crystal's structure and ground state.", "Only estimates put some other structures of this formula higher, so one may still be lower. They rest on stored DFT results in VASP's r²SCAN, shifted by a fit to the scale of our DFT code's r²SCAN. Only the shift depends on structures that a learned potential relaxed."], "on_the_method": {"known_error": "We have no test with 4f electrons held in the core, and in our tests on 54 other crystals with direct gaps over 1.2 eV, it missed the refractive index measured below the gap by 3% on average."}}, "run_times": {"this_property": ["Our DFT code, HSE06 single point with band energies (8 atoms, 75 k-points, bands at 6 k-points): 52 s on 16 vCPUs (AMD EPYC).", "Our DFT code, r²SCAN single point with independent-particle optics, 2 runs (8 atoms, 147 k-points): 7 s (1 k-point for the optics, 26 empty bands) and 45 s (35 empty bands) on 4 vCPUs (AMD EPYC).", "Together these used 17 vCPU-minutes."]}}